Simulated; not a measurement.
{"step": "CHOH* → HCO* + H*", "face": "NiAl(110)", "about": "Part of a network of reactions for the thermal atomic layer deposition of NiAl on itself. The slab was cut from the crystal at rev-vdW-DF2's lattice (a = 2.881 Å), and is 6.2 Å thick, with its lowest 50% of atoms held and Al and Ni outermost. In rev-vdW-DF2 it had the lowest surface energy of 8 endings of 5 low-index faces that aren't polar, each in its smallest cell, at chemical potentials midway between those of the film's equilibria with its two neighbouring solids. In rev-vdW-DF2's tests of this slab with Cl, CO and an adatom, a finer k-mesh than the energies' moved an energy of adsorption by up to 0.02 eV (1.2%), a wider cell (where the site was the same) by 0.01 eV (1.1%), and more held layers by 0.04 eV (2.9%), where the percentages are of those energies' mean size.", "method": "Plane-wave PAW DFT in our DFT code. rev-vdW-DF2 made the structures and vibrations, from starts that learned potentials proposed, and r²SCAN+rVV10, optB88-vdW and RPBE are single points on those structures. optB88-vdW is close kin to rev-vdW-DF2, so their agreement shows little, and RPBE has no dispersion, so it binds large fragments too weakly. A star marks what is adsorbed. Each fragment is alone in its cell on a clean face, where a film that grows is crowded and rough. Energies are electronic, with no zero-point energy unless they say so. The slab is Al32Ni32, with its lowest 32 atoms held, in a cell of 0.94 nm² by 22.5 Å, with a dipole correction. Its k-mesh is 2×2 shifted for structures and 3×3 for energies, which are extrapolated from a Gaussian smearing of 0.2 eV. Each energy had a search for lower electronic states. rev-vdW-DF2's also tested for a magnet, and the other methods have spin only where it found one. Wavenumbers are with the slab held still, so by the reduced mass the stretch of a bond to one of its atoms is too low, by up to about half where that atom is much the lighter. Reactants and products are each at their lowest found, and apart, from runs that aren't among those timed here. Atoms count as bonded within 1.22 times the sum of their covalent radii plus 0.1 Å, and hollows of different stacking aren't told apart.", "search": "The learned potential PET-MAD began 18 scans and 40 guesses with the bonds half made, and refined the lowest, which it also tried at 24 other places. Another learned potential climbed from 32 copies of the lowest tops. DFT tried 4 of the lowest paths, and a lower one may exist. Moves between sites and conformers are taken to be faster than the step. One calculator jumped between all these structures, which is the likely cause of any warning on its trajectory's energy.", "known_errors": ["Against 15 barriers of small molecules on Ru, Rh, Ir and NiAl, derived from measurements (three are those of functionals that match molecular beams, one of them RPBE), the mean absolute error was 0.41 eV (46% of the mean size) in rev-vdW-DF2, 0.50 (55%) in r²SCAN+rVV10, 0.35 (39%) in optB88-vdW and 0.16 (18%) in RPBE. On average rev-vdW-DF2 put the 7 from the gas 0.56 eV (77%) too low, the 5 splittings on the surface 0.29 eV (31%) too low and the 3 recombinations 0.28 eV (22%) too high. In rev-vdW-DF2, 29 differences between them of over 0.2 eV (0.87 on average) were 58% off, and 86% had the right sign. So rev-vdW-DF2 missed our pass mark (0.2 eV and 25%, with differences under 50% off and 85% right in sign). RPBE met it. Trends between faces are barely tested. No measured case had a halogen, a precursor or a large ligand, or was on Mo or a silicide.", "A random 162 steps were searched again on PET-MAD alone, about three times as hard and from another seed. In rev-vdW-DF2 its top was over 0.1 eV lower (about 14% of a typical barrier) in 24, and that much higher in 11. Only 10 of the lower ones were converged saddles that lead to the products, and those were at most 0.5 eV lower.", "As a test of the program alone, VASP made r²SCAN+rVV10 single points on the same structures for 1099 steps of smaller fragments without spin. Its barriers differed from our DFT code's by a mean 0.004 eV (0.6% of their mean size), and by at most 0.03."], "outcome": "The top is a saddle that was converged on DFT's forces, with a negative curvature along its mode. DFT relaxations from its two sides gave the structures before and after it. Those could stop at 0.05 eV/Å, so either may be a shelf and no true minimum.", "top_above_the_reactants_eV": {"rev-vdW-DF2": 0.6, "r²SCAN+rVV10": 0.67, "optB88-vdW": 0.63, "RPBE": 0.67, "range": "0.07 eV, 11% of their mean size (0.07 eV without RPBE)"}, "reaction_energy_eV": {"rev-vdW-DF2": -0.55, "r²SCAN+rVV10": -0.65, "optB88-vdW": -0.51, "RPBE": -0.6, "range": "0.14 eV, 24% of their mean size (0.14 eV without RPBE)", "signs": "agree"}, "rates": {"about": "By transition-state theory, at kT/h over the highest in free energy of the top and the two sides, with no tunnelling, diffusion or count of equivalent paths. Where two fragments meet, a constant is per site, and is to be multiplied by both coverages. The adsorbate's atoms vibrate harmonically on a rigid slab, with imaginary modes and those under 50 cm⁻¹ raised to that, which understates the entropy of what is loosely bound.", "°C": [200, 300, 400], "forward": {"rev-vdW-DF2_zero_point_change_to_the_top_eV": -0.19, "rev-vdW-DF2_prefactor_over_the_top_at_300_°C_per_s": "6.4e+12", "log10_rate_constant_per_s": {"rev-vdW-DF2": [8.4, 9.2, 9.8], "r²SCAN+rVV10": [7.7, 8.6, 9.3], "optB88-vdW": [8.0, 8.9, 9.5], "RPBE": [7.6, 8.6, 9.2], "range": [0.8, 0.6, 0.6], "range_without_RPBE": [0.7, 0.6, 0.5]}}, "backward": {"rev-vdW-DF2_zero_point_change_to_the_top_eV": -0.05, "rev-vdW-DF2_prefactor_over_the_top_at_300_°C_per_s": "3.1e+12", "log10_rate_constant_per_s": {"rev-vdW-DF2": [0.7, 2.8, 4.3], "r²SCAN+rVV10": [-1.0, 1.3, 3.0], "optB88-vdW": [0.9, 2.9, 4.4], "RPBE": [-0.5, 1.8, 3.4], "range": [1.9, 1.6, 1.4], "range_without_RPBE": [1.9, 1.6, 1.4]}}}, "in_rev-vdW-DF2": {"apart": {"CHOH*": "C to 2 Al and 1 Ni; O to 1 Al", "HCO*": "C to 1 Al and 1 Ni; O to 1 Al", "H*": "H to 1 Al and 2 Ni"}, "along_the_path": {"before": {"eV_against_the_top_on_the_structures_mesh": -0.62, "parting_O3–H4_Å": 0.98, "bonded": "C to 2 Al and 1 Ni; O to 1 Al"}, "top": {"eV_against_the_top_on_the_structures_mesh": 0.0, "parting_O3–H4_Å": 1.35, "bonded": "C to 2 Al and 1 Ni; O to 1 Al; H to 1 Ni"}, "after": {"eV_against_the_top_on_the_structures_mesh": -0.98, "parting_O3–H4_Å": 2.93, "bonded": "C to 2 Al and 1 Ni; O to 1 Al; H to 2 Ni"}}, "at_the_top": {"bonds_to_the_slab_Å": {"C1–Ni(s)": [1.97], "C1–Al(s)": [2.02, 2.5], "O3–Al(s)": [1.87], "H4–Ni(s)": [1.7]}, "own_bonds_Å": {"C1–H2": 1.1, "C1–O3": 1.44}, "bader_charge_e": -1.28, "bader_charges_e": {"C1": -0.36, "H2": 0.05, "O3": -1.13, "H4": 0.16}, "work_function_eV": {"clean": 4.89, "with_it": 4.95}, "d_band_centre_of_the_bonded_atoms_when_clean_eV": -1.53, "largest_move_of_a_slab_atom_Å": 0.13, "wavenumbers_cm-1": "1203i 215 283 384 415 516 610 878 918 960 1185 3003", "structure_Å": "C1 0.00 0.00 1.41; H2 -0.22 0.56 2.33; O3 0.12 -1.40 1.71; H4 1.31 -1.77 1.20; Al(s) 1.43 0.45 0.06; Al(s) -0.40 -2.04 0.03; Ni(s) -1.19 0.44 -0.09; Ni(s) 2.22 -2.01 -0.21"}}, "run_times": ["a search for a fragment's poses with the learned potential PET-MAD (68 atoms): 144 s on 16 vCPUs (AMD EPYC).", "a search for a step's saddles with the learned potential PET-MAD (68 atoms): 769 s on 16 vCPUs (AMD EPYC).", "rev-vdW-DF2 search for a saddle and its ends in our DFT code, with the learned potential PET-MAD choosing the steps, 2 runs (68 atoms): 361 to 771 s each on 16 vCPUs (AMD EPYC).", "rev-vdW-DF2 relaxation of a slab in our DFT code (64 atoms): 23 s on 16 vCPUs (AMD EPYC).", "rev-vdW-DF2 single point on a slab in our DFT code, with a search for lower electronic states, 3 runs (64 to 68 atoms): 11 to 205 s each on 16 vCPUs (AMD EPYC).", "r²SCAN+rVV10 single point on a slab in our DFT code, with a search for lower electronic states, 2 runs (64 to 68 atoms): 71 to 92 s each on 16 vCPUs (AMD EPYC).", "optB88-vdW single point on a slab in our DFT code, with a search for lower electronic states, 2 runs (64 to 68 atoms): 18 to 37 s each on 16 vCPUs (AMD EPYC).", "RPBE single point on a slab in our DFT code, with a search for lower electronic states, 2 runs (64 to 68 atoms): 17 to 37 s each on 16 vCPUs (AMD EPYC).", "searches for saddles and their ends with a learned potential, and not DFT (68 atoms): 10 s on one shared H100.", "rev-vdW-DF2 force constants of an adsorbate by finite differences in our DFT code (68 atoms): 325 s on 16 vCPUs (AMD EPYC)."]}